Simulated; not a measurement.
{"formula": "Ga2AsP", "space_group": "P-4m2", "property": "phonon-limited carrier mobility", "of": {"carriers": "holes"}, "method": {"name": "Iterated Boltzmann equation with all phonons and electron–phonon matrix elements in PBEsol at the structure given, dipoles and quadrupoles included, on bands that our own script fitted to HSE06's, with spin–orbit coupling in the bands but not in the permittivities", "program": "ABINIT 10.8.3, and our DFT code for HSE06's bands", "known_error": "It leaves out defects, dopants and two-phonon scattering, and in our tests on ten mobilities it gave 0.7 to 3.2 times the measured value, and typically 1.7 times."}, "notes": ["The mobility is the ordered model's. Order can split the bands' edges, and scattering by disorder is left out, so the disordered alloy's may be several times lower.", "The conductivity mass is the harmonic mean over three axes.", "Values without an axis are means over directions.", "The acoustic phonons' share is that of the resistivity's mean over directions, on the coarser mesh of wavevectors.", "The remaining notes are on the crystal's structure and ground state.", "The gap in r²SCAN is typically 20 to 30% too narrow, by our tests."], "values": {"drift_mobility_300K_cm2_per_V_s": 370, "drift_mobility_by_axis_300K_cm2_per_V_s": {"a": 380, "c": 360}, "weighted_mobility_300K_cm2_per_V_s": 130, "diffusion_coefficient_300K_cm2_per_s": 9.6, "momentum_relaxation_time_300K_fs": 94, "acoustic_branches_share_of_resistance_to_nearest_5_percent": 20, "conductivity_mass_300K_in_electron_masses": 0.44, "conductivity_mass_by_axis_300K_in_electron_masses": {"a": 0.43, "c": 0.46}, "density_of_states_mass_of_all_valleys_300K_in_electron_masses": 0.5, "effective_density_of_states_300K_1e19_per_cm3": 0.89, "modelled_seebeck_coefficient_at_1e18_per_cm3_300K_microvolt_per_K": 390, "modelled_highest_power_factor_300K_microwatt_per_cm_K2": 23, "electronic_permittivity": 10.3, "static_permittivity": 12.4, "highest_phonon_energy_meV": 45}, "structure": {"cell": {"a": 3.929, "c": 5.559}, "sites": [["Ga", "2g", 0, 0.5, 0.2585], ["As", "1a", 0, 0, 0], ["P", "1c", 0.5, 0.5, 0.5]], "relaxed_in": "r²SCAN", "starting_structure": "an ordered model of a disordered alloy, made by putting other elements into a structure from the Materials Project or the Crystallography Open Database and relaxing it with the learned potential PET-OMat"}, "ground_state": {"method": "r²SCAN", "program": "our DFT code", "energy_above_hull_meV_per_atom": 8, "magnetic_order": "none"}, "repeats": [{"of": "full electron–phonon transport", "report": ["On PBEsol's own bands and permittivity, EPW gives the holes a mobility of 440 cm²/(V s), against about 420 from ABINIT. It used Quantum ESPRESSO's phonons, and only ABINIT's quadrupoles. The correction to HSE06 wasn't repeated. With ABINIT's correction, EPW's value becomes 400, against 370.", "EPW ran on PBEsol's own bands with ABINIT's quadrupoles, and its mobility is scaled by ABINIT's correction to HSE06, so those two are unchecked. So is all but the mobility in a weighted mobility, a relaxation time or a power factor. EPW's phonons between the calculated wavevectors weren't tested, and it leaves out any that are imaginary."]}], "notes_on_the_results": {"notes": ["The holes lie in one valley at Γ. The band nearest the gap holds 94% of the holes, and the next bands hold the rest.", "The permittivities are PBEsol's, with its gap widened by 0.95 eV, as much as HSE06 widens it between PBEsol's edges. 1/ε∞ − 1/ε₀, together with the polar phonons' energy, sets how strongly those of long wavelength scatter. At shorter wavelengths the scattering keeps more of PBEsol's own screening.", "The Seebeck coefficient and the power factor are from a model with these carriers alone, in which the conductivity is a power of the energy, fitted to the Boltzmann equation's solution. The power factor is the highest within the doping that the model covers, at about 2 × 10¹⁹ per cm³. The model leaves out scattering by dopants, screening by their carriers, and phonon drag. In our tests on 19 samples of seven crystals, within the doping that it covers, the model gave 0.3 to 1.4 times the measured Seebeck coefficients, and typically 0.8 times. It gave 1.2 to 6 times four measured power factors. With a third as many wavevectors the power factor is 13% higher. On that mesh the mobility changes the other way, so the difference comes from the model's fitted exponent or the density-of-states mass.", "With PBEsol's own bands (conductivity mass 0.48 mₑ) and electronic permittivity (12.7), the mobility would be about the same. With a third as many wavevectors for the carriers, the mobility is 5% lower. That is for the mean. The coarser mesh gives 360 in the basal plane and 350 along c."]}, "run_times": {"this_property": ["ABINIT, PBEsol search for band valleys with its ground state (4 atoms, bands with spin–orbit coupling): 7.1 min on 32 vCPUs (Intel Xeon).", "ABINIT, PBEsol DFPT electron–phonon coupling with its ground state and iterative Boltzmann mobilities (4 atoms, 48-point q-mesh, k-meshes up to 64×64×48 near the band edge, bands with spin–orbit coupling): 67 min on 60 vCPUs (AMD EPYC)."]}}